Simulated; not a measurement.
{"formula": "C14H15BrN2O", "space_group": "P2_1", "property": "orbital make-up of the electronic states", "method": {"name": "r²SCAN+rVV10, with Löwdin's projections of the states", "program": "our DFT code", "known_error": "In our tests on 61 crystals, our DFT code and VASP agreed within 0.05 eV on a centre and 1 point on a share nine times in ten, but another choice of orbitals often changes a share by 10 to 60% of itself, and typically moves a centre by 0.1 eV, or by 0.3 for an early metal's d and 0.7 for a metal's p."}, "notes": ["Our DFT code projects the states on free atoms' orbitals, made orthogonal by Löwdin's method, and our own script averages over energy, so counts and shares are approximate.", "A shell's centre is the mean energy of the middle 80% of its filled states, over all its element's atoms, and its marks are the means around their 10% and 90% points. Its count includes its share of the bonds, so a formally empty shell has one too.", "What a shell has below the lowest energy that is counted, as in the 2s bands of N, O and F, is left out, so its count can be short.", "Energies are from the valence-band top, and states are counted down to −12 eV. A shell may have gaps between its marks, so its centre is a mean and needn't be a level. Weight in a distant band can pull a mark far out, and the centre too.", "The shares of the highest filled and the lowest empty state are means over any states that are degenerate with them. Those within 0.3 eV can differ, since a flatter band nearby can outweigh that state.", "The rest of the states lies in shells that aren't named, such as most elements' outer s, or in no orbital, as between the atoms.", "These states are calculated without spin–orbit coupling, which would split Br 4p.", "The remaining notes are on the crystal's structure and ground state.", "In a crystal of molecules, the gap in r²SCAN+rVV10 was typically 35 to 45% narrower than by G₀W₀ in our tests."], "structure": {"cell": {"a": 9.146, "b": 5.888, "c": 12.115, "beta": 98.83}, "sites": [["C", "2a", 0.0377, 0, 0.1794], ["C", "2a", 0.0544, 0.2575, 0.6601], ["C", "2a", 0.0744, 0.3435, 0.7835], ["C", "2a", 0.0737, 0.2115, 0.2291], ["C", "2a", 0.0879, 0.8023, 0.4184], ["C", "2a", 0.1096, 0.9338, 0.0908], ["C", "2a", 0.1763, 0.3532, 0.1906], ["C", "2a", 0.2146, 0.0717, 0.0525], ["C", "2a", 0.2243, 0.4454, 0.7586], ["C", "2a", 0.2453, 0.2816, 0.1023], ["C", "2a", 0.2583, 0.6823, 0.7847], ["C", "2a", 0.295, 0.2985, 0.5819], ["C", "2a", 0.4241, 0.4563, 0.5884], ["C", "2a", 0.448, 0.9196, 0.3456], ["H", "2a", 0.0219, 0.2683, 0.299], ["H", "2a", 0.0849, 0.0789, 0.6563], ["H", "2a", 0.0831, 0.7712, 0.0503], ["H", "2a", 0.095, 0.2036, 0.8425], ["H", "2a", 0.1067, 0.6401, 0.5633], ["H", "2a", 0.1282, 0.9735, 0.4056], ["H", "2a", 0.1733, 0.6824, 0.4003], ["H", "2a", 0.2022, 0.5177, 0.2287], ["H", "2a", 0.2448, 0.2662, 0.4954], ["H", "2a", 0.2695, 0.016, 0.984], ["H", "2a", 0.3171, 0.3388, 0.7958], ["H", "2a", 0.3292, 0.135, 0.6215], ["H", "2a", 0.3578, 0.0406, 0.3385], ["H", "2a", 0.4075, 0.6126, 0.5401], ["H", "2a", 0.4304, 0.7668, 0.2949], ["O", "2a", 0.0632, 0.7845, 0.5303], ["N", "2a", 0.1798, 0.4043, 0.6373], ["N", "2a", 0.2794, 0.8737, 0.8005], ["Br", "2a", 0.3824, 0.4786, 0.0475]], "relaxed_in": "r²SCAN+rVV10", "starting_structure": "a measured one from the Crystallography Open Database"}, "values": {"filled_shells": {"C 2p": {"electrons_per_atom": 2.8, "centre_eV": -4.8, "lower_mark_eV": -9.2, "upper_mark_eV": -1.3}, "H 1s": {"electrons_per_atom": 0.7, "centre_eV": -5.58, "lower_mark_eV": -10.0, "upper_mark_eV": -2.3}, "O 2p": {"electrons_per_atom": 4.8, "centre_eV": -3.26, "lower_mark_eV": -7.9, "upper_mark_eV": -0.3}, "N 2p": {"electrons_per_atom": 3.5, "centre_eV": -3.51, "lower_mark_eV": -7.5, "upper_mark_eV": -0.6}, "Br 4p": {"electrons_per_atom": 5.0, "centre_eV": -2.29, "lower_mark_eV": -5.4, "upper_mark_eV": -0.7}}, "shares_within_0.3_eV_of_the_valence_band_top_percent": {"C 2p": 30, "O 2p": 28, "N 2p": 23, "H 1s": 10, "Br 4p": 5, "the rest": 4}, "shares_within_0.3_eV_of_the_conduction_band_bottom_percent": {"C 2p": 86, "Br 4p": 2, "N 2p": 2, "H 1s": 2, "the rest": 9}, "shares_of_the_highest_filled_state_percent": {"O 2p": 30, "C 2p": 27, "N 2p": 25, "H 1s": 11, "Br 4p": 4, "the rest": 4}, "shares_of_the_lowest_empty_state_percent": {"C 2p": 87, "N 2p": 3, "H 1s": 1, "Br 4p": 1, "the rest": 9}}, "ground_state": {"method": "r²SCAN+rVV10", "program": "our DFT code", "energy_above_hull_meV_per_atom": 293, "magnetic_order": "none"}, "notes_on_the_results": {"notes": ["The remaining notes are on the crystal's structure and ground state.", "Its volume ends 5% smaller than in the measured structure from which it began. The calculation leaves out thermal and zero-point expansion."]}, "run_times": {"this_property": ["Our DFT code, r²SCAN+rVV10 single point with density of states (66 atoms, 45 k-points, 300-point k-mesh for the density of states): 5.1 min on 16 vCPUs (Intel Xeon)."]}}